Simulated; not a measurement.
{"formula": "CrAl", "space_group": "Fd-3m", "property": "refractive index and optical absorption", "method": {"name": "r²SCAN by independent particles, moved to HSE06's gap, without excitons, local fields, phonons or spin–orbit coupling", "program": "dft", "known_error": "We have no test on magnets, and in our tests on 54 other crystals with direct gaps over 1.2 eV, it missed the refractive index measured below the gap by 3% on average."}, "notes": ["In a magnet one shift for all transitions is crude, and those within an ion's own shell, which colour many such crystals, are missing.", "HSE06 can open a false gap in a magnetic chalcogenide, pnictide or intermetallic compound of V, Cr, Fe, Co or Ni that is really a metal, or make a real gap far too wide: in one of our tests three times the measured one.", "The onsets share the error of HSE06's gap. In our tests on 44 magnetic insulators of 3d metals, HSE06 missed the measured gap, mostly an edge of absorption, by 0.7 eV on average, and was usually too wide.", "The remaining notes are on the crystal's structure and ground state.", "r²SCAN puts the magnetic metals Cr, Fe and Co too low in energy beside many of their compounds, so one that has been made can seem unstable, most of all where that element is among its competing phases.", "In an intermetallic compound, boride, carbide or silicide of a transition metal, the gap in r²SCAN can be too wide as well as too narrow.", "r²SCAN can choose the wrong magnetic order, or give one to a crystal that really has none."], "caution": "Some of these results are doubtful; see the notes after them.", "values": {"refractive_index_at_long_wavelengths": 4.53, "electronic_permittivity": 20.5, "refractive_index_at_589_nm": 4.76, "abbe_number": null, "onset_of_direct_absorption_at_1_per_μm_eV": 1.64, "onset_above_band_gap_eV": 1.46, "onset_of_direct_absorption_at_10_per_μm_eV": 1.79, "direct_absorption_at_589_nm_per_μm": 80, "efficiency_of_an_ideal_solar_cell_0.5_μm_thick_by_direct_absorption_percent": 0.2}, "structure": {"origin_choice": 2, "cell": {"a": 6.039}, "sites": [["Cr", "8a", 0.125, 0.125, 0.125], ["Al", "8b", 0.375, 0.375, 0.375]], "relaxed_in": "r²SCAN", "starting_structure": "a calculated one from the Alexandria database"}, "ground_state": {"method": "r²SCAN", "program": "dft", "energy_above_hull_meV_per_atom": 65, "magnetic_order": "antiferromagnetic"}, "notes_on_the_results": {"notes": ["Every transition is moved up by 0.43 eV, which makes the least direct gap 1.60 eV, as in HSE06. The band gap in HSE06 is 0.18 eV, and without phonons nothing is absorbed between the two.", "The transition across r²SCAN's least direct gap, at L, is weak: its Kane energy 2|p|²/m is 0.13 eV, as a mean over polarisations. That is summed over the 2 transitions within about 0.03 eV of the lowest. The first transition at that point whose mean Kane energy is 1 eV or more lies 0.83 eV higher.", "Up to 9 eV, the mean ε₂, smoothed by 0.1 eV, has peaks of 38 at 2.0 eV, 29 at 3.6 eV and 10 at 7.2 eV.", "Light of 589 nm lies above the direct gap, so the index there is the real part of a complex one, which we haven't tested and which can change fast with the wavelength. The index doesn't rise from 656 nm to 486, where it is 8.07 and 4.14, so it has no Abbe number.", "Sunlight (AM1.5G) offers 69.0 mA/cm² above the band gap of 0.18 eV, of which a film 500 nm thick on a mirror, with no reflection at its front, absorbs 24.4 by direct transitions. With only the radiative loss of a perfect absorber with that gap, a film's efficiency would be 0.2%. With so indirect a gap a real film also absorbs with a phonon's help, as silicon does, and could be far more efficient.", "The remaining notes are on the crystal's structure and ground state.", "The crystal lies 65 meV per atom above another structure of this formula, one built by analogy with a form of MnAl, in space group Pm-3m."]}, "run_times": {"this_property": ["HSE06 single point with band energies (4 atoms, 5×5×5 k-mesh, bands at 3 k-points, spin-polarised): 13 s on 16 vCPUs (Intel Xeon).", "HSE06 single point (4 atoms, 5×5×5 k-mesh, spin-polarised): 13 s on 16 vCPUs (Intel Xeon).", "r²SCAN single point with independent-particle optics (4 atoms, 9×9×9 k-mesh, 40 bands, k·p interpolation between the k-points, spin-polarised): 59 s on 4 vCPUs (Intel Xeon).", "r²SCAN single point with independent-particle optics (4 atoms, 9×9×9 k-mesh, 1 k-point for the optics, 16 empty bands, spin-polarised): 35 s on 4 vCPUs (Intel Xeon).", "Together these used 13 vCPU-minutes."]}}